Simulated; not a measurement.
{"fragment": "Ni(dmap)2", "formula": "NiC10H24N2O2", "covered_by": "N(CH3)2*, 4 in the cell, or 2.6 a nm²", "abbreviations": {"dmap": "1-dimethylamino-2-propoxide, C5H12NO"}, "face": "NiSi(111)", "about": "Part of a network of reactions for the thermal atomic layer deposition of NiSi on itself. The slab was cut from the crystal at rev-vdW-DF2's lattice (a = 5.156, b = 3.364, c = 5.600 Å), and is 8.2 Å thick, with its lowest 57% of atoms held and Ni and Si outermost. In rev-vdW-DF2 it had the lowest surface energy, by only 1 to 3%, of 39 endings of 9 low-index faces that aren't polar, each in its smallest cell, at chemical potentials midway between those of the film's equilibria with its two neighbouring solids. In rev-vdW-DF2's tests of this slab with Cl, CO and an adatom, a finer k-mesh than the energies' moved an energy of adsorption by up to 0.01 eV (0.8%), a wider cell (where the site was the same) by 0.009 eV (0.7%), and more held layers by 0.03 eV (2.3%), where the percentages are of those energies' mean size.", "method": "Plane-wave PAW DFT in our DFT code. rev-vdW-DF2 made the structures and vibrations, from starts that learned potentials proposed, and r²SCAN+rVV10, optB88-vdW and RPBE are single points on those structures. optB88-vdW is close kin to rev-vdW-DF2, so their agreement shows little. RPBE has no dispersion, so it binds large fragments too weakly, to the slab and to each other. A star marks what is adsorbed. Energies are electronic, with no zero-point energy unless they say so. PET-MAD ran with D3 dispersion. The slab is Ni56Si64, with its lowest 68 atoms held, in a cell of 1.54 nm² by 30 Å, with a dipole correction. Its k-mesh is 2×2 shifted for structures and 3×3 shifted for energies, which are extrapolated from a Gaussian smearing of 0.2 eV. Each energy had a search for lower electronic states. rev-vdW-DF2's also tested for a magnet, and the other methods have spin only where it found one. In a bond or a structure the slab's atoms are marked (s) and the layer's (l), and z is from the slab's highest atom under the layer alone. Atoms count as bonded within 1.22 times the sum of their covalent radii plus 0.1 Å, and hollows of different stacking aren't told apart. Wavenumbers are with the slab held still, so by the reduced mass the stretch of a bond to one of its atoms is too low, by up to about half where that atom is much the lighter. The layer is held still too, so the stretch of a heavy atom's bond to one of its light atoms can be several times too low. The layer's copies are spectators, and whatever the equation names is added to them. Every structure has that same count, which stay whole on the slab but are arranged anew, and its energy is taken against the layer alone, as its own search arranged it, which needn't be the lowest way. What is added can squeeze the spectators into the rest of a small cell, which can cost more than on a wide face at this coverage. Only a metal atom that is added, bare or in a complex, may bond to spectators, and not if one of its ligands is their like. Any other bond to one counts as another species, and so as another step. Whether such a layer would form, or last at a process's temperature, isn't tested here.", "the_layer_alone_in_rev-vdW-DF2": {"copies_by_their_bonds": {"N to 1 Si": 4}}, "known_errors": ["Against 9 binding energies of H, O and small molecules on Ru, Rh and Ir, derived from measurements, the mean absolute error was 0.33 eV (29% of the mean size) in rev-vdW-DF2, 0.49 (43%) in r²SCAN+rVV10, 0.33 (29%) in optB88-vdW and 0.29 (25%) in RPBE. In rev-vdW-DF2, all of them were too strong. RPBE's error is mostly that of NH₃ and two alkanes, which it binds too weakly or not at all. In rev-vdW-DF2, 7 differences between them of over 0.2 eV (0.61 on average) were 25% off, and 100% had the right sign. So rev-vdW-DF2 missed our pass mark (0.2 eV and 25%, with differences under 50% off and 85% right in sign). Trends between faces are barely tested. No measured case had a halogen, a precursor or a large ligand, or was on Mo or a compound.", "In all 26 whole reactions that were checked against tabulated enthalpies (of metal halides, carbonyls and RuO₄), all four methods put the way from the gaseous precursor to the film too far uphill, by a mean 1.6 to 1.9 eV a molecule (47% to 57% of the mean size). Their spread doesn't show this error, and how it's shared among the steps is unknown.", "That check is of clean faces. Among spectators only two values were checked, water's binding among O on Ru and CO's barrier to burning among O on Rh (with 0.44 of a layer, against the measured 0.5), and the mean absolute error was 0.18 eV (20% of the mean size) in rev-vdW-DF2, 0.33 (37%) in r²SCAN+rVV10, 0.18 (21%) in optB88-vdW and 0.27 (30%) in RPBE. These are too few for a pass.", "A lower arrangement may exist. A fragment that is no step's reactant has seldom had such a start.", "Of 161 random states and tops on covered faces, a search twice as long from another seed found one lower by over 0.1 eV for 29 (18%), by 1.12 eV at most, and only a higher one for 25. It found one for 1 of the 2 that had none.", "In 14 random cases with no spin in the narrower cells, VASP's r²SCAN+rVV10 gave the saddles' heights over their two ends within 0.008 eV of this program's on average (1.0% of their mean size), and 0.04 eV at worst."], "search": "The learned potential PET-MAD relaxed 56 starts, and then 32 changes to the lowest. The starts brought the free molecule down onto the layer or into a hole in it, or took its poses from the clean face, so a lower form may lie behind a barrier. One more had DFT's state on the clean face, held while the spectators settled. Some were set aside, as it broke up (3 starts); one of the slab's atoms left its site (2 starts). Another learned potential relaxed the lowest again. DFT relaxed 5 of the proposed structures. The given state is from one that was taken from the path of a step.", "reaction": "Ni(dmap)2(g) → Ni(dmap)2*", "its_energy_eV": {"covered": {"rev-vdW-DF2": -2.59, "r²SCAN+rVV10": -2.84, "optB88-vdW": -2.93, "RPBE": 0.47, "range": "3.40 eV, 154% of their mean size (0.34 eV without RPBE)", "signs": "differ, but only by RPBE's"}, "clean": {"rev-vdW-DF2": -4.71, "r²SCAN+rVV10": -5.07, "optB88-vdW": -4.87, "RPBE": -2.73}}, "rise_from_the_clean_face_eV": {"rev-vdW-DF2": 2.13, "r²SCAN+rVV10": 2.23, "optB88-vdW": 1.93, "RPBE": 3.2, "range": "1.27 eV, 54% of their mean size (0.30 eV without RPBE)", "signs": "agree"}, "in_rev-vdW-DF2": {"bonded": "Ni to 1 Ni and 3 Si; O to 1 Si (×2)", "bonded_on_the_clean_face": "Ni to 2 Ni and 3 Si; O to 1 Si (×2)", "bonds_to_the_slab_Å": {"Ni1–Si(s)": [2.15, 2.24, 2.6], "Ni1–Ni(s)": [2.72], "O8–Si(s)": [1.72], "O27–Si(s)": [1.69]}, "own_bonds_Å": {"C2–C6": 1.51, "Ni1–O8": 2.17, "C6–O8": 1.46, "C6–C9": 1.54, "C9–N12": 1.46, "N12–C13": 1.45, "N12–C17": 1.45, "C21–C25": 1.52, "C25–O27": 1.44, "C25–C28": 1.54, "Ni1–N31": 2.12, "C28–N31": 1.5, "N31–C32": 1.48, "N31–C36": 1.49}, "bader_charge_e": -1.64, "bader_charges_e": {"Ni1": -0.07, "C2": 0.02, "C6": 0.45, "O8": -1.33, "C9": 0.34, "N12": -0.95, "C13": 0.34, "C17": 0.34, "C21": 0.03, "C25": 0.49, "O27": -1.33, "C28": 0.27, "N31": -0.91, "C32": 0.3, "C36": 0.28}, "work_function_eV": {"the_layer_alone": 3.89, "with_it": 3.23}, "to_the_nearest_spectators_Å": ["H19–H(l) 2.28", "H5–H(l) 2.28", "O27–H(l) 2.48"], "structure_Å": "Ni1 0.00 0.00 1.01; C2 3.00 1.84 2.90; H3 3.73 2.16 3.66; H4 3.18 2.41 1.98; H5 1.99 2.09 3.27; C6 3.08 0.35 2.64; H7 4.06 0.09 2.20; O8 2.08 -0.01 1.65; C9 2.88 -0.50 3.91; H10 2.36 0.11 4.69; H11 2.21 -1.33 3.65; N12 4.10 -1.08 4.44; C13 3.80 -2.01 5.52; H14 3.12 -2.79 5.16; H15 3.33 -1.51 6.40; H16 4.73 -2.49 5.86; C17 5.08 -0.09 4.86; H18 4.70 0.57 5.67; H19 5.37 0.54 4.01; H20 5.98 -0.60 5.23; C21 -2.75 -2.91 3.75; H22 -2.65 -4.00 3.64; H23 -2.04 -2.57 4.51; H24 -3.77 -2.70 4.12; C25 -2.55 -2.22 2.41; H26 -1.58 -2.50 1.97; O27 -3.60 -2.70 1.55; C28 -2.64 -0.68 2.50; H29 -3.29 -0.40 3.35; H30 -3.11 -0.32 1.58; N31 -1.35 0.08 2.64; C32 -0.63 -0.32 3.87; H33 -1.29 -0.23 4.75; H34 -0.26 -1.34 3.79; H35 0.23 0.35 4.00; C36 -1.73 1.51 2.81; H37 -0.82 2.13 2.87; H38 -2.32 1.85 1.95; H39 -2.32 1.63 3.74; Ni(s) 0.71 0.09 -1.61; Si(s) -0.41 1.71 -0.37; Si(s) -0.93 -1.24 -0.49; Si(s) 2.37 -0.30 -0.02; Si(s) -3.42 -3.23 -0.04; H(l) 6.22 2.25 2.78; H(l) 1.23 3.83 2.00; H(l) -4.78 -4.57 2.67"}, "notes_on_the_results": {"doubts": ["In rev-vdW-DF2 1 of 6 starts of Ni(dmap)2* on the clean face didn't stay as they were. The lowest of those became Ni(dmap)* + dmap*, 0.53 eV above the given state, which may be short-lived."]}, "run_times": ["a search for a fragment's layers with the learned potential PET-MAD (228 atoms): 10,190 s on 16 vCPUs (Intel Xeon).", "anneals by molecular dynamics, and relaxations with a learned potential, and not DFT (156 atoms): 132 s on one shared H100.", "relaxations with a learned potential, and not DFT, 2 runs (156 to 195 atoms): 2 to 4 s each on one shared H100.", "rev-vdW-DF2 relaxation of a slab in our DFT code, 10 runs (156 to 195 atoms): 307 to 1,157 s each on 16 vCPUs (AMD EPYC, Intel Xeon).", "rev-vdW-DF2 single point on a slab in our DFT code, with a search for lower electronic states, 6 runs (156 to 195 atoms): 67 to 3,108 s each on 16 vCPUs (Intel Xeon).", "a search for a fragment's poses with the learned potential PET-MAD (159 atoms): 4,550 s on 16 vCPUs (Intel Xeon).", "a search for a fragment's poses among spectators with the learned potential PET-MAD (195 atoms): 3,868 s on 16 vCPUs (Intel Xeon).", "a search for spectators' places around a held fragment with the learned potential PET-MAD (195 atoms): 346 s on 16 vCPUs (Intel Xeon).", "r²SCAN+rVV10 single point on a slab in our DFT code, with a search for lower electronic states, 3 runs (156 to 195 atoms): 455 to 973 s each on 16 vCPUs (AMD EPYC, Intel Xeon).", "optB88-vdW single point on a slab in our DFT code, with a search for lower electronic states, 3 runs (156 to 195 atoms): 119 to 155 s each on 16 vCPUs (AMD EPYC, Intel Xeon).", "RPBE single point on a slab in our DFT code, with a search for lower electronic states, 3 runs (156 to 195 atoms): 75 to 107 s each on 16 vCPUs (AMD EPYC, Intel Xeon).", "rev-vdW-DF2 force constants of an adsorbate by finite differences in our DFT code, 7 runs (195 atoms): 1,035 to 3,961 s each on 16 vCPUs (AMD EPYC, Intel Xeon).", "rev-vdW-DF2 relaxation with a molecule's height held in our DFT code, with the learned potential PET-MAD choosing the steps, 2 runs (195 atoms): 1,049 to 1,578 s each on 16 vCPUs (Intel Xeon).", "rev-vdW-DF2 single point on a slab in our DFT code, with a search for lower electronic states (195 atoms): 532 s on 32 vCPUs (Intel Xeon).", "r²SCAN+rVV10 single point on a slab in our DFT code, with a search for lower electronic states (195 atoms): 743 s on 32 vCPUs (Intel Xeon).", "optB88-vdW single point on a slab in our DFT code, with a search for lower electronic states (195 atoms): 411 s on 32 vCPUs (AMD EPYC).", "RPBE single point on a slab in our DFT code, with a search for lower electronic states (195 atoms): 388 s on 32 vCPUs (Intel Xeon)."]}